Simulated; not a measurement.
{"property": "hyperfine couplings of a paramagnetic defect, as ESR and ENDOR would see them", "host": "4H-SiC", "formula": "SiC", "defect": "P on a site of C next to vanadium (V, which isn't a vacancy) on a site of Si", "symbol": "P_C–V_Si", "charge": 1, "spin_S": "1/2", "lies_on": "the quasi-cubic site of C and the quasi-cubic site of Si", "method": "Every coupling is calculated by DFT, and not measured, in the plane-wave PAW program VASP 6.6.1 (a patched build), with the tensors as in Szász, Hornos, Marsman and Gali (Phys. Rev. B 88, 075202). Each is under its method's name: the screened hybrid HSE06; DD-PBE0, an unscreened hybrid with a share of 1/ε∞ = 0.151 of exact exchange (with ε∞ from r²SCAN in our DFT code); the meta-GGA r²SCAN; or the GGA PBEsol. With less exact exchange a trapped carrier tends to spread further. The cell has 160 sites, on r²SCAN's lattice from our DFT code, with the Γ point alone, a cutoff of 400 eV and the PAW files C, P_GW, Si_GW and V_pv. The starting structure and the spin came from an earlier search over sites, shapes and spins, in r²SCAN and HSE06 in our DFT code. HSE06 relaxed it at that spin, aiming at forces under 0.05 eV/Å. Each method was then made self-consistent at that one structure and spin, from HSE06's orbitals. To show the one k-point's error, which is probably smaller in the hybrids, PBEsol was also run on a 2×2×2 Monkhorst–Pack mesh. The contact term includes VASP's perturbative term for the core's polarisation at C and V, which VASP finds with a GGA's potential in every method. It leaves out the frozen core's polarisation at P and Si. The calculation is scalar-relativistic, with no spin–orbit coupling, and so has no g shift and no orbital term. It has no vibrations either. Nuclear spins, moments and abundances are from EasySpin's table, after Stone (IAEA INDC(NDS)-0658 and 0650). For V the quadrupole moment is from Stone's later table (INDC(NDS)-0833).", "lab_check": "For transition-metal guests' own nuclei, the method missed its check against 28 measured couplings: HSE06's median error in a coupling's size was 39%, with 8 within 30%. DD-PBE0's was 39%, r²SCAN's 51% and PBEsol's 48%. Even the 16 d³ and d⁵ ions of V to Fe, which have little orbital moment, were all too small in size in HSE06, by 30 to 57%. The 5 d⁷ and d⁸ ions of Co, Ni and Cu, whose orbital term is left out, were all too large, by 15 to 216%. For nuclei other than transition-metal guests' own, the method passed its check against 73 measured couplings of 45 centres: HSE06's median error in a coupling's size was 7%, with 65 within 30%. DD-PBE0's was 7%, r²SCAN's 10% and PBEsol's 19%. HSE06's median error in 16 measured quadrupole couplings' sizes was 8%, and 58 of 71 centres had the point group of their source's model. Signs weren't checked, and many of the measured values were read from abstracts or from others' tables. Another 8 measured centres have no finished calculation.", "known_error": "In tests in HSE06 on a few centres, the largest coupling of the atom with the most spin changed by up to 7% in a cell twice as large (5 centres, in SiC, AlN, Si₃N₄ and HfO₂), by up to 3% with a higher cutoff and finer grids (9 centres), and by under 1% when relaxed further (10). In the first two of those tests, weaker couplings changed by up to 11% and 6%. All of those were at the Γ point. For five more centres in smaller cells of InGaZnO₄, In₂O₃ and ZnO, three of them at a mean-value point, the higher cutoff and finer grids changed none by over 4%. In narrower gaps the spin reaches further, and the errors are larger: for Se⁺ in Si, in PBEsol, 512 sites on a mesh changed the nearest Si's coupling by about 20%, and a weaker one by over a factor of two. Each PAW file was tested on a few small radicals or free ions, against all-electron X2C in PySCF in the same functional, with the coupling's operator by our own code. Each isotope below has VASP's error in a for the worst test with s-like spin, and for the worst with pure p or d spin, whose a comes from polarisation alone, where there was such a test. Those errors are percentages of the all-electron HSE06 value, and a positive one lies on the side away from zero. With p or d spin, much of r²SCAN's and PBEsol's difference from HSE06 in a is this error in the core's treatment, so b and the atoms' spins compare the functionals more fairly. The field gradients weren't tested in that way. Quadrupole couplings of B, Zn, Ga, Ge and In may be somewhat off. Searching 61 defects again, with three times the random moves, found a lower state at 7 of their 183 stable charges (4%).", "definitions": "Couplings are for H = S·A·I, with the state's whole spin S, and include the sign of the isotope's magnetic moment. The isotropic part a is the contact term. The axial part b is half of the dipolar principal value of largest size, so an axial tensor has a + 2b along its axis and a − b across it. At g = 2, 28.0 MHz splits a line by 1 mT. Vzz is the electric field gradient's principal value of largest size, and η is |Vxx − Vyy|/|Vzz|. In the methods other than HSE06, b and Vzz are from the principal values whose axes lie nearest to HSE06's. An atom's spin is the net spin, in electrons, of all the space that is nearer to it than to any other atom, so a vacancy's is shared among its neighbours. The parts by angular momentum are those within its PAW sphere, which misses much of a diffuse orbital and can take in some of a neighbour's. Places are in Å from the defect's middle. They and the axes are in the Cartesian frame of the primitive cell below. A small v is a vacancy.", "notes": ["Spin lies in the d shell of V. Except in high-spin d⁵ and octahedral d³, the missing orbital term can change its couplings by up to a factor of three, or even their sign."], "structure_in_HSE06": {"in_words": "One P lies on a 4-fold site of C, with 3 Si at 2.17 Å and 1 V at 2.31 Å. One V lies 0.65 Å from a 4-fold site of Si, with 4 C at 1.89 to 2.40 Å, 1 P at 2.31 Å and 1 Si at 2.63 Å. Those two atoms are 2.31 Å apart.", "atoms_as_element_x_y_z_spin": ["P 0.02 -0.01 1.16 -0.01", "V -0.02 0.01 -1.16 0.98", "C -1.66 0.96 -1.16 -0.05", "C 0.03 -1.95 -1.19 0.00", "C 1.71 0.95 -1.19 0.00", "Si 0.03 1.96 2.06 0.01", "Si -1.68 -1.01 2.06 0.01", "Si 1.74 -1.00 2.05 0.00", "C 0.04 -0.02 -3.55 0.01", "Si -1.58 0.91 -3.07 0.00"]}, "spin_on_all_atoms_by_element": {"HSE06": {"C": -0.02, "P": -0.01, "Si": 0.05, "V": 0.98}, "DD-PBE0": {"C": 0.01, "P": 0.0, "Si": 0.06, "V": 0.93}, "r²SCAN": {"C": 0.01, "P": 0.0, "Si": 0.07, "V": 0.92}, "PBEsol": {"C": 0.07, "P": 0.01, "Si": 0.1, "V": 0.82}, "PBEsol on the mesh": {"C": 0.07, "P": 0.01, "Si": 0.1, "V": 0.82}}, "isotopes": {"⁵¹V": {"I": "7/2", "γ/2π_MHz/T": 11.213, "Q_barn": -0.052, "natural_abundance_percent": 99.75, "tests_on_radicals": {"with pure d spin": {"all_electron_a_in_HSE06_MHz": -278, "VASP's_error_percent": {"HSE06": 1, "PBEsol": 5}}}}, "³¹P": {"I": "1/2", "γ/2π_MHz/T": 17.251, "natural_abundance_percent": 100.0, "tests_on_radicals": {"with s-like spin": {"all_electron_a_in_HSE06_MHz": 1159, "VASP's_error_percent": {"HSE06": 2, "r²SCAN": -4, "PBEsol": 3}}, "with pure p spin": {"all_electron_a_in_HSE06_MHz": 131, "VASP's_error_percent": {"HSE06": 14, "r²SCAN": -21, "PBEsol": 31}}, "VASP's_error_in_b_in_HSE06_percent": -1}}, "²⁹Si": {"I": "1/2", "γ/2π_MHz/T": -8.465, "natural_abundance_percent": 4.6832, "tests_on_radicals": {"with s-like spin": {"all_electron_a_in_HSE06_MHz": -416, "VASP's_error_percent": {"HSE06": 1, "r²SCAN": -5, "PBEsol": 2}}, "with pure p spin": {"all_electron_a_in_HSE06_MHz": -145, "VASP's_error_percent": {"HSE06": 3, "r²SCAN": -15, "PBEsol": 8}}, "VASP's_error_in_b_in_HSE06_percent": -1}}, "¹³C": {"I": "1/2", "γ/2π_MHz/T": 10.708, "natural_abundance_percent": 1.07, "tests_on_radicals": {"with s-like spin": {"all_electron_a_in_HSE06_MHz": 288, "VASP's_error_percent": {"HSE06": 1, "r²SCAN": 9, "PBEsol": 5}}, "with pure p spin": {"all_electron_a_in_HSE06_MHz": 83.2, "VASP's_error_percent": {"HSE06": 5, "r²SCAN": 40, "PBEsol": 19}}, "VASP's_error_in_b_in_HSE06_percent": 3}}}, "about_the_shells": "No symmetry was imposed on the runs. The approximate point group has those of the crystal's operations that keep the nearby atoms within 0.07 Å (0.2 Å in a flexible network, if its bonds match), and the main spins and their couplings within 15%, in HSE06 or on a mesh if one was run. Spins and tensors are averaged over it, since the supercell and its k-point often have less symmetry than the defect. Where they split like nuclei by more than that, the group found is too low. A shell is the nuclei of one element that lie about as far from the defect's middle and whose principal values match within about 5% of the largest, by symmetry or by chance. Its values are their mean, and its place, neighbours and axis are those of one of them. Only the defect's own atoms, those with the most spin and the most strongly coupled are given, and none that lies nearly as close to the defect's image in the next cell. The values are for one frozen structure, whose spin can be gathered on fewer atoms than ESR finds. A real centre that hops or tunnels between like distortions shows their average, and one on another of the host's sites may differ.", "approximate_point_group": "Cs", "shells": [{"nucleus": "⁵¹V", "count": 1, "role": "the defect's own and the one with the most spin in HSE06", "place_Å": "-0.02 0.01 -1.16", "neighbours": "4 C at 1.89 to 2.40 Å, 1 P at 2.31 Å and 1 Si at 2.63 Å", "spin_on_each_atom": {"HSE06": 0.98, "DD-PBE0": 0.928, "r²SCAN": 0.922, "PBEsol": 0.822, "PBEsol on the mesh": 0.825}, "spin_in_its_sphere_in_HSE06": {"s": 0.008, "p": 0.001, "d": 0.945}, "isotropic_a_MHz": {"HSE06": -92.1, "DD-PBE0": -84.8, "PBEsol": -75.3, "PBEsol on the mesh": -76.0}, "core's_part_of_a_in_HSE06_MHz": -239, "axial_b_MHz": {"HSE06": -88.6, "DD-PBE0": -84.0, "r²SCAN": -76.6, "PBEsol": -72.8, "PBEsol on the mesh": -73.3}, "principal_values_in_HSE06_MHz": [-269, -3.75, -3.29], "axis_of_b_in_HSE06": "0.87 -0.50 0.05", "quadrupole_coupling_eQVzz/h_MHz": {"HSE06": 6.73, "DD-PBE0": 6.48, "r²SCAN": 6.02, "PBEsol": 5.84, "PBEsol on the mesh": 5.9}, "η_in_HSE06": 0.37}, {"nucleus": "³¹P", "count": 1, "role": "the defect's own", "place_Å": "0.02 -0.01 1.16", "from_the_nearest_atom_with_the_most_spin_Å": 2.31, "neighbours": "3 Si at 2.17 Å and 1 V at 2.31 Å", "spin_on_each_atom": {"HSE06": -0.005, "DD-PBE0": 0.0, "r²SCAN": 0.002, "PBEsol": 0.009, "PBEsol on the mesh": 0.009}, "spin_in_its_sphere_in_HSE06": {"s": -0.004, "p": -0.014, "d": 0.006}, "isotropic_a_MHz": {"HSE06": -81.9, "DD-PBE0": -72.2, "r²SCAN": -67.8, "PBEsol": -62.3, "PBEsol on the mesh": -62.6}, "axial_b_MHz": {"HSE06": -3.2, "DD-PBE0": -2.36, "r²SCAN": -1.71, "PBEsol": -1.65, "PBEsol on the mesh": -1.85}, "principal_values_in_HSE06_MHz": [-88.3, -78.7, -78.6], "axis_of_b_in_HSE06": "0.07 -0.04 1.00"}, {"nucleus": "²⁹Si", "count": 2, "place_Å": "0.03 -1.89 -3.05", "from_the_nearest_atom_with_the_most_spin_Å": 2.69, "neighbours": "4 C at 1.86 to 1.93 Å", "spin_on_each_atom": {"HSE06": 0.012, "DD-PBE0": 0.014, "r²SCAN": 0.014, "PBEsol": 0.018, "PBEsol on the mesh": 0.018}, "spin_in_its_sphere_in_HSE06": {"s": 0.003, "d": 0.004}, "isotropic_a_MHz": {"HSE06": -28.0, "DD-PBE0": -29.7, "r²SCAN": -28.9, "PBEsol": -34.2, "PBEsol on the mesh": -31.9}, "axial_b_MHz": {"HSE06": -1.21, "DD-PBE0": -1.21, "r²SCAN": -1.3, "PBEsol": -1.16, "PBEsol on the mesh": -1.18}, "principal_values_in_HSE06_MHz": [-30.5, -27.3, -26.3], "axis_of_b_in_HSE06": "0.14 -0.07 0.99"}, {"nucleus": "¹³C", "count": 1, "place_Å": "-1.66 0.96 -1.16", "from_the_nearest_atom_with_the_most_spin_Å": 1.89, "neighbours": "3 Si at 1.87 to 1.91 Å and 1 V at 1.89 Å", "spin_on_each_atom": {"HSE06": -0.049, "DD-PBE0": -0.04, "r²SCAN": -0.046, "PBEsol": -0.025, "PBEsol on the mesh": -0.026}, "spin_in_its_sphere_in_HSE06": {"s": -0.004, "p": -0.034}, "isotropic_a_MHz": {"HSE06": -18.4, "DD-PBE0": -15.1, "r²SCAN": -19.2, "PBEsol": -11.6, "PBEsol on the mesh": -11.7}, "core's_part_of_a_in_HSE06_MHz": 6.85, "axial_b_MHz": {"HSE06": -2.35, "DD-PBE0": -1.86, "r²SCAN": -2.24, "PBEsol": -1.29, "PBEsol on the mesh": -1.35}, "principal_values_in_HSE06_MHz": [-23.1, -16.3, -15.7], "axis_of_b_in_HSE06": "0.62 -0.36 0.70"}, {"nucleus": "¹³C", "count": 2, "place_Å": "0.03 -1.95 -1.19", "from_the_nearest_atom_with_the_most_spin_Å": 1.96, "neighbours": "3 Si at 1.86 Å and 1 V at 1.96 Å", "spin_on_each_atom": {"HSE06": 0.004, "DD-PBE0": 0.011, "r²SCAN": 0.012, "PBEsol": 0.021, "PBEsol on the mesh": 0.021}, "spin_in_its_sphere_in_HSE06": {"s": -0.002, "p": -0.006}, "isotropic_a_MHz": {"HSE06": -14.2, "DD-PBE0": -12.5, "r²SCAN": -9.41, "PBEsol": -10.3, "PBEsol on the mesh": -10.3}, "core's_part_of_a_in_HSE06_MHz": 0.82, "axial_b_MHz": {"HSE06": 2.86, "DD-PBE0": 2.86, "r²SCAN": 2.9, "PBEsol": 3.0, "PBEsol on the mesh": 3.01}, "principal_values_in_HSE06_MHz": [-17.5, -16.7, -8.52], "axis_of_b_in_HSE06": "-0.05 -0.02 1.00"}, {"nucleus": "²⁹Si", "count": 2, "place_Å": "1.59 -2.70 -0.51", "from_the_nearest_atom_with_the_most_spin_Å": 3.22, "neighbours": "4 C at 1.86 to 1.89 Å", "spin_on_each_atom": {"HSE06": 0.004, "DD-PBE0": 0.004, "r²SCAN": 0.005, "PBEsol": 0.006, "PBEsol on the mesh": 0.006}, "spin_in_its_sphere_in_HSE06": {"s": 0.001, "p": 0.002}, "isotropic_a_MHz": {"HSE06": -8.65, "DD-PBE0": -9.07, "r²SCAN": -10.7, "PBEsol": -10.8, "PBEsol on the mesh": -9.75}, "axial_b_MHz": {"HSE06": -0.86, "DD-PBE0": -0.89, "r²SCAN": -0.95, "PBEsol": -0.92, "PBEsol on the mesh": -0.92}, "principal_values_in_HSE06_MHz": [-10.4, -8.08, -7.49], "axis_of_b_in_HSE06": "0.80 -0.61 0.01"}, {"nucleus": "²⁹Si", "count": 2, "place_Å": "0.03 1.96 2.06", "from_the_nearest_atom_with_the_most_spin_Å": 3.76, "neighbours": "3 C at 1.86 to 1.87 Å and 1 P at 2.17 Å", "spin_on_each_atom": {"HSE06": 0.005, "DD-PBE0": 0.006, "r²SCAN": 0.008, "PBEsol": 0.009, "PBEsol on the mesh": 0.008}, "spin_in_its_sphere_in_HSE06": {"s": 0.001, "p": 0.003}, "isotropic_a_MHz": {"HSE06": -7.56, "DD-PBE0": -9.15, "r²SCAN": -11.7, "PBEsol": -13.0, "PBEsol on the mesh": -12.9}, "axial_b_MHz": {"HSE06": -1.05, "DD-PBE0": -1.13, "r²SCAN": -1.24, "PBEsol": -1.24, "PBEsol on the mesh": -1.23}, "principal_values_in_HSE06_MHz": [-9.67, -6.62, -6.39], "axis_of_b_in_HSE06": "-0.04 0.88 0.48"}, {"nucleus": "¹³C", "count": 2, "place_Å": "1.59 -2.70 -3.68", "from_the_nearest_atom_with_the_most_spin_Å": 4.03, "neighbours": "4 Si at 1.86 to 1.89 Å", "spin_on_each_atom": {"HSE06": 0.007, "DD-PBE0": 0.008, "r²SCAN": 0.009, "PBEsol": 0.01, "PBEsol on the mesh": 0.01}, "spin_in_its_sphere_in_HSE06": {"s": 0.001, "p": 0.004}, "isotropic_a_MHz": {"HSE06": 6.78, "DD-PBE0": 7.83, "r²SCAN": 9.41, "PBEsol": 11.2, "PBEsol on the mesh": 9.88}, "core's_part_of_a_in_HSE06_MHz": -0.64, "axial_b_MHz": {"HSE06": 0.93, "DD-PBE0": 0.99, "r²SCAN": 1.03, "PBEsol": 1.1, "PBEsol on the mesh": 1.14}, "principal_values_in_HSE06_MHz": [8.64, 5.92, 5.77], "axis_of_b_in_HSE06": "0.68 -0.48 -0.56"}], "agreement_between_methods": {"about": "Each is against HSE06. The overlap is 1 − Σ|s − s′|/Σ(|s| + |s′|) over all atoms, and is 1 where their spins are the same. The counts and the mean are over the shells above that have a principal value of 5 MHz or more in HSE06, and the mean is of the changes' sizes, in the principal value whose axis lies nearest to that of HSE06's largest.", "DD-PBE0": {"overlap_of_the_atoms'_spins": 0.96, "shells_with_the_same_sign_of_a": "8 of 8", "same_strongest_shell": true, "mean_change_in_the_largest_principal_value_percent": 11}, "r²SCAN": {"overlap_of_the_atoms'_spins": 0.95, "shells_with_the_same_sign_of_a": "8 of 8", "same_strongest_shell": true, "mean_change_in_the_largest_principal_value_percent": 23}, "PBEsol": {"overlap_of_the_atoms'_spins": 0.86, "shells_with_the_same_sign_of_a": "8 of 8", "same_strongest_shell": true, "mean_change_in_the_largest_principal_value_percent": 32}}, "host_crystal": {"space_group": "P6_3mc", "primitive_cell_Å": ["3.0779 0.0000 0.0000", "-1.5390 2.6655 0.0000", "0.0000 0.0000 10.0772"], "supercell_matrix": [[0, 4, 0], [2, -1, -1], [-5, -2, 0]], "nearest_image_Å": 12.3}, "run_times": ["a rough start in PBEsol or PBEsol+U, an HSE06 relaxation, and the couplings in HSE06 and then in the three other methods, and in PBEsol on a mesh, in VASP (160 atoms): 4,799 s on 16 vCPUs (AMD EPYC)."]}